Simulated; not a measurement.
{"series": "Li between the atoms in different crystals", "what_changes": "the host, in order of its band gap", "about": "These values are gathered from the members' own records, and the series may have further members that aren't given here. A pair of members is compared in the methods that have both. The methods disagree on it if two put it in opposite orders, each by more than any stated margin, and it's otherwise too close to tell if one is within that margin. Signs are counted likewise. A percentage is null where the mean size is within the margin. Agreement between methods doesn't show that they're right.", "quantities": [{"quantity": "the donor level, at which it stops being positive, in eV below the conduction-band bottom", "methods_and_checks": ["Each member is one guest atom in a supercell at one k-point, corrected for the cell's size, and usually by a larger cell in r²SCAN, which in narrow gaps has four. With VASP its structures were searched for in PBEsol and relaxed in r²SCAN, with rVV10 where that is named. The hybrids HSE06 and DD-RSH-CAM, in our DFT code, start mainly from those and from each other's, and r²SCAN's levels are set against HSE06's band edges, so the three aren't independent. Spin–orbit coupling is left out. Where an element has several sites, members may be on different ones. A value that isn't settled is left out, and the members' own records have further doubts. On 104 measured levels r²SCAN was 14% of the gap off on average, which passed our mark. It missed on 3d metals on a site and in Ge. On 105 measured levels HSE06 was 13% of the gap off on average, which passed our mark. It missed on 3d metals on a site, on interstitials and in Ge. On 98 measured levels DD-RSH-CAM was 16% of the gap off on average, which passed our mark. It missed on 3d metals on a site, on interstitials, in Ge, on single acceptors, on interstitial hydrogen and on 3d metals. The tests of the method as it's run here weren't blind: the calculation, and our rules for which values count, were refined after results on those cases had been seen, though nothing was fitted to them. In earlier blind tests against measurement, all three passed our mark on hydrogen and missed it on single donors, and r²SCAN passed it on 3d metals and missed it on single acceptors. A level in the gap is never negative, so the tally of signs says nothing here."], "members": [{"member": "SnO (P4/nmm)", "note": "A hydrogen-like model gives it in each method.", "r²SCAN+rVV10": 0.01, "HSE06": 0.01, "DD-RSH-CAM": 0.01}, {"member": "InN (P6_3mc)", "note": "A hydrogen-like model gives it in each method.", "r²SCAN": 0.01, "HSE06": 0.0, "DD-RSH-CAM": 0.0}, {"member": "InSb (F-43m)", "note": "A hydrogen-like model gives it in each method.", "r²SCAN+rVV10": 0.0, "HSE06": 0.0, "DD-RSH-CAM": 0.0}, {"member": "InAs (F-43m)", "note": "A hydrogen-like model gives it in each method.", "r²SCAN+rVV10": 0.0, "HSE06": 0.0, "DD-RSH-CAM": 0.0}, {"member": "MoSi2 (P6_222)", "note": "A hydrogen-like model gives it in each method.", "r²SCAN": 0.0, "HSE06": 0.0, "DD-RSH-CAM": 0.0}, {"member": "Sb2Te3 (R-3m)", "note": "A hydrogen-like model gives it in each method.", "r²SCAN+rVV10": 0.0, "HSE06": 0.0, "DD-RSH-CAM": 0.0}, {"member": "RuSi (P2_13)", "note": "It is probably shallower than is given in r²SCAN. A spread carrier makes it less sure in HSE06 and DD-RSH-CAM.", "r²SCAN": 0.09, "HSE06": 0.27, "DD-RSH-CAM": 0.18}, {"member": "Te (P3_121)", "note": "A hydrogen-like model gives it in each method.", "r²SCAN+rVV10": 0.0, "HSE06": 0.0, "DD-RSH-CAM": 0.0}, {"member": "Ge (Fd-3m)", "note": "A hydrogen-like model gives it in each method.", "r²SCAN": 0.0, "HSE06": 0.0, "DD-RSH-CAM": 0.0}, {"member": "BiSbTe3 (P2/m)", "note": "A hydrogen-like model gives it in each method.", "r²SCAN+rVV10": 0.0, "HSE06": 0.0, "DD-RSH-CAM": 0.0}, {"member": "GeTe (R3m)", "note": "A hydrogen-like model gives it in each method.", "r²SCAN+rVV10": 0.0, "HSE06": 0.0, "DD-RSH-CAM": 0.0}, {"member": "GaSb (F-43m)", "note": "A hydrogen-like model gives it in each method.", "r²SCAN+rVV10": 0.0, "HSE06": 0.0, "DD-RSH-CAM": 0.0}, {"member": "As2Te3 (C2/m)", "note": "A hydrogen-like model gives it in each method.", "r²SCAN+rVV10": 0.0, "HSE06": 0.0, "DD-RSH-CAM": 0.0}, {"member": "Bi3SbTe6 (R-3m)", "note": "A hydrogen-like model gives it in each method.", "r²SCAN+rVV10": 0.0, "HSE06": 0.0, "DD-RSH-CAM": 0.0}, {"member": "GeSi3 (P-4m2)", "note": "A hydrogen-like model gives it in each method.", "r²SCAN": 0.03, "HSE06": 0.03, "DD-RSH-CAM": 0.03}, {"member": "PbSe (Fm-3m)", "note": "A hydrogen-like model gives it in each method.", "r²SCAN+rVV10": 0.0, "HSE06": 0.0, "DD-RSH-CAM": 0.0}, {"member": "PbS (Fm-3m)", "note": "A hydrogen-like model gives it in each method.", "r²SCAN+rVV10": 0.0, "HSE06": 0.0, "DD-RSH-CAM": 0.0}, {"member": "Bi2Se3 (R-3m)", "note": "A hydrogen-like model gives it in each method.", "r²SCAN+rVV10": 0.0, "HSE06": 0.0, "DD-RSH-CAM": 0.0}, {"member": "Bi2Te3 (R-3m)", "note": "A hydrogen-like model gives it in each method.", "r²SCAN+rVV10": 0.0, "HSE06": 0.0, "DD-RSH-CAM": 0.0}, {"member": "NbO2 (I4_1/a)", "note": "A spread carrier makes it less sure in HSE06 and DD-RSH-CAM. It isn't settled in r²SCAN. The host is probably unstable at 0 K.", "HSE06": 0.17, "DD-RSH-CAM": 0.24}, {"member": "In3AlAs4 (P-43m)", "note": "A hydrogen-like model gives it in each method.", "r²SCAN+rVV10": 0.0, "HSE06": 0.0, "DD-RSH-CAM": 0.0}, {"member": "GaAlSb2 (P-4m2)", "note": "A hydrogen-like model gives it in each method.", "r²SCAN+rVV10": 0.01, "HSE06": 0.01, "DD-RSH-CAM": 0.01}, {"member": "As2Se3 (C2/m)", "note": "None is counted, though there may be one, in each method. It was also given starting structures that our other runs suggested, which other members may have lacked. At a charge of −3 it has taken one As's site in r²SCAN+rVV10, so the atom without a site is the host's."}, {"member": "GeSi (F-43m)", "note": "A hydrogen-like model gives it in each method.", "r²SCAN": 0.02, "HSE06": 0.02, "DD-RSH-CAM": 0.02}, {"member": "Si (Fd-3m)", "note": "A hydrogen-like model gives it in each method.", "r²SCAN": 0.03, "HSE06": 0.03, "DD-RSH-CAM": 0.03}, {"member": "Cu2O (Pn-3m)", "note": "A spread carrier makes it less sure in HSE06. It isn't settled in r²SCAN and DD-RSH-CAM. It was also given starting structures that our other runs suggested, which other members may have lacked.", "HSE06": 0.37}, {"member": "In4AsP3 (P-43m)", "note": "A hydrogen-like model gives it in each method.", "r²SCAN+rVV10": 0.01, "HSE06": 0.0, "DD-RSH-CAM": 0.0}, {"member": "InSe (R3m)", "note": "A hydrogen-like model gives it in each method.", "r²SCAN+rVV10": 0.02, "HSE06": 0.02, "DD-RSH-CAM": 0.02}, {"member": "MoTe2 (P6_3/mmc)", "note": "A hydrogen-like model gives it in r²SCAN+rVV10. A spread carrier makes it less sure in HSE06 and DD-RSH-CAM.", "r²SCAN+rVV10": 0.03, "HSE06": 0.24, "DD-RSH-CAM": 0.25}, {"member": "GaAs (F-43m)", "note": "A hydrogen-like model gives it in each method.", "r²SCAN": 0.01, "HSE06": 0.0, "DD-RSH-CAM": 0.0}, {"member": "MoSe2 (P6_3/mmc)", "note": "A hydrogen-like model gives it in each method.", "r²SCAN+rVV10": 0.05, "HSE06": 0.05, "DD-RSH-CAM": 0.05}, {"member": "MoS2 (P6_3/mmc)", "note": "A hydrogen-like model gives it in each method.", "r²SCAN+rVV10": 0.09, "HSE06": 0.09, "DD-RSH-CAM": 0.09}, {"member": "MoS2 (R3m)", "note": "A hydrogen-like model gives it in each method.", "r²SCAN+rVV10": 0.08, "HSE06": 0.08, "DD-RSH-CAM": 0.08}, {"member": "GeSe (Pnma)", "note": "None is counted, though there may be one, in HSE06 and DD-RSH-CAM. It isn't settled in r²SCAN+rVV10."}, {"member": "Al2SbAs (P-4m2)", "note": "A hydrogen-like model gives it in each method.", "r²SCAN+rVV10": 0.02, "HSE06": 0.02, "DD-RSH-CAM": 0.02}, {"member": "InP (F-43m)", "note": "A hydrogen-like model gives it in each method.", "r²SCAN+rVV10": 0.01, "HSE06": 0.0, "DD-RSH-CAM": 0.0}, {"member": "Ga7AlAs8 (F-43m)", "note": "A hydrogen-like model gives it in each method.", "r²SCAN": 0.01, "HSE06": 0.0, "DD-RSH-CAM": 0.0}, {"member": "CdSe (P6_3mc)", "note": "A hydrogen-like model gives it in each method.", "r²SCAN+rVV10": 0.02, "HSE06": 0.02, "DD-RSH-CAM": 0.02}, {"member": "Ge4Se3S (P-1)", "note": "None is counted, though there may be one, in each method. It was also given starting structures that our other runs suggested, which other members may have lacked. At a charge of −1 it has taken one Ge's site in r²SCAN+rVV10, so the atom without a site is the host's."}, {"member": "Sb2Se3 (Pnma)", "note": "None is counted, though there may be one, in r²SCAN+rVV10 and DD-RSH-CAM. It isn't settled in HSE06."}, {"member": "WSe2 (P6_3/mmc)", "note": "A hydrogen-like model gives it in each method.", "r²SCAN+rVV10": 0.06, "HSE06": 0.06, "DD-RSH-CAM": 0.06}, {"member": "WS2 (P6_3/mmc)", "note": "A hydrogen-like model gives it in each method.", "r²SCAN+rVV10": 0.08, "HSE06": 0.08, "DD-RSH-CAM": 0.08}, {"member": "Al4Sb3As (P-43m)", "note": "A hydrogen-like model gives it in each method.", "r²SCAN+rVV10": 0.02, "HSE06": 0.02, "DD-RSH-CAM": 0.02}, {"member": "CdTe (F-43m)", "note": "A hydrogen-like model gives it in each method.", "r²SCAN+rVV10": 0.01, "HSE06": 0.01, "DD-RSH-CAM": 0.01}, {"member": "Ge4SeS3 (P-1)", "note": "None is counted, though there may be one, in each method. It was also given starting structures that our other runs suggested, which other members may have lacked. At a charge of −1 it has taken one Ge's site in r²SCAN+rVV10, so the atom without a site is the host's."}, {"member": "ZnO (P6_3mc)", "note": "A hydrogen-like model gives it in each method.", "r²SCAN": 0.03, "HSE06": 0.03, "DD-RSH-CAM": 0.03}, {"member": "Ga3AlAs4 (P-43m)", "note": "A hydrogen-like model gives it in each method.", "r²SCAN": 0.01, "HSE06": 0.0, "DD-RSH-CAM": 0.0}, {"member": "HfS2 (P-3m1)", "note": "A hydrogen-like model gives it in each method.", "r²SCAN+rVV10": 0.02, "HSE06": 0.02, "DD-RSH-CAM": 0.02}, {"member": "BAs (F-43m)", "note": "A hydrogen-like model gives it in each method.", "r²SCAN": 0.05, "HSE06": 0.05, "DD-RSH-CAM": 0.05}, {"member": "Al8SbAs7 (F-43m)", "note": "A hydrogen-like model gives it in each method.", "r²SCAN": 0.03, "HSE06": 0.03, "DD-RSH-CAM": 0.03}, {"member": "BP (F-43m)", "note": "A hydrogen-like model gives it in each method.", "r²SCAN": 0.06, "HSE06": 0.06, "DD-RSH-CAM": 0.06}, {"member": "AlSb (F-43m)", "note": "A hydrogen-like model gives it in each method.", "r²SCAN+rVV10": 0.03, "HSE06": 0.03, "DD-RSH-CAM": 0.03}, {"member": "GaAlAs2 (P-4m2)", "note": "A hydrogen-like model gives it in each method.", "r²SCAN": 0.02, "HSE06": 0.02, "DD-RSH-CAM": 0.02}, {"member": "Sb2S3 (Pnma)", "note": "None is counted, though there may be one, in each method."}, {"member": "As2Se3 (P2_1/c)", "note": "None is counted, though there may be one, in each method. It was also given starting structures that our other runs suggested, which other members may have lacked. At a charge of −3 it has taken one As's site in r²SCAN+rVV10, so the atom without a site is the host's."}, {"member": "CdS (F-43m)", "note": "A hydrogen-like model gives it in each method.", "r²SCAN": 0.03, "HSE06": 0.03, "DD-RSH-CAM": 0.03}, {"member": "Ta3N5 (Cmcm)", "note": "A hydrogen-like model gives it in each method.", "r²SCAN": 0.0, "HSE06": 0.0, "DD-RSH-CAM": 0.0}, {"member": "CdS (P6_3mc)", "note": "A hydrogen-like model gives it in each method.", "r²SCAN+rVV10": 0.03, "HSE06": 0.03, "DD-RSH-CAM": 0.03}, {"member": "In2O3 (Ia-3)", "note": "A hydrogen-like model gives it in each method.", "r²SCAN": 0.03, "HSE06": 0.03, "DD-RSH-CAM": 0.03}, {"member": "SiC (F-43m)", "note": "A hydrogen-like model gives it in each method.", "r²SCAN": 0.04, "HSE06": 0.04, "DD-RSH-CAM": 0.04}, {"member": "SnO2 (P4_2/mnm)", "note": "A hydrogen-like model gives it in each method.", "r²SCAN": 0.02, "HSE06": 0.03, "DD-RSH-CAM": 0.03}, {"member": "ZnInGaO4 (R3m)", "note": "A hydrogen-like model gives it in each method.", "r²SCAN": 0.03, "HSE06": 0.03, "DD-RSH-CAM": 0.03}, {"member": "GeSe2 (I-42d)", "note": "None is counted, though there may be one, in each method."}, {"member": "AlAs (F-43m)", "note": "A hydrogen-like model gives it in each method.", "r²SCAN": 0.04, "HSE06": 0.04, "DD-RSH-CAM": 0.04}, {"member": "GaP (F-43m)", "note": "A hydrogen-like model gives it in each method.", "r²SCAN": 0.03, "HSE06": 0.03, "DD-RSH-CAM": 0.03}, {"member": "ZnTe (F-43m)", "note": "None is counted, though there may be one, in each method. At a charge of −1 it has taken one Zn's site in r²SCAN+rVV10, so the atom without a site is the host's."}, {"member": "InAl3As4 (P-43m)", "note": "A hydrogen-like model gives it in each method.", "r²SCAN": 0.05, "HSE06": 0.06, "DD-RSH-CAM": 0.06}, {"member": "ZnSe (F-43m)", "note": "A hydrogen-like model gives it in each method.", "r²SCAN": 0.02, "HSE06": 0.02, "DD-RSH-CAM": 0.02}, {"member": "Ga3AlP4 (P-43m)", "note": "A hydrogen-like model gives it in each method.", "r²SCAN": 0.04, "HSE06": 0.04, "DD-RSH-CAM": 0.04}, {"member": "InAlP2 (P-4m2)", "note": "A hydrogen-like model gives it in each method.", "r²SCAN": 0.05, "HSE06": 0.05, "DD-RSH-CAM": 0.05}, {"member": "AlP (F-43m)", "note": "A hydrogen-like model gives it in each method.", "r²SCAN": 0.05, "HSE06": 0.05, "DD-RSH-CAM": 0.05}, {"member": "GaAl3P4 (P-43m)", "note": "A hydrogen-like model gives it in each method.", "r²SCAN": 0.15, "HSE06": 0.15, "DD-RSH-CAM": 0.15}, {"member": "MgZn7Se8 (F-43m)", "note": "A hydrogen-like model gives it in each method.", "r²SCAN": 0.02, "HSE06": 0.02, "DD-RSH-CAM": 0.02}, {"member": "InAl3P4 (P-43m)", "note": "A hydrogen-like model gives it in each method.", "r²SCAN": 0.08, "HSE06": 0.08, "DD-RSH-CAM": 0.08}, {"member": "PbTiO3 (P4mm)", "note": "A hydrogen-like model gives it in each method.", "r²SCAN": 0.01, "HSE06": 0.01, "DD-RSH-CAM": 0.01}, {"member": "WO3 (P2_1/c)", "note": "A hydrogen-like model gives it in r²SCAN. A spread carrier makes it less sure in HSE06 and DD-RSH-CAM.", "r²SCAN": 0.01, "HSE06": 0.14, "DD-RSH-CAM": 0.46}, {"member": "TiO2 (P4_2/mnm)", "note": "It rests on a trapped carrier's orbital in r²SCAN.", "r²SCAN": 0.1, "HSE06": 0.2, "DD-RSH-CAM": 0.67}, {"member": "BaTiO3 (P4mm)", "note": "A hydrogen-like model gives it in r²SCAN and HSE06. The host is probably unstable at 0 K.", "r²SCAN": 0.0, "HSE06": 0.0, "DD-RSH-CAM": 0.67}, {"member": "CeO2 (Fm-3m)", "note": "None is counted, though there may be one, in r²SCAN. It isn't settled in HSE06 and DD-RSH-CAM."}, {"member": "SrTiO3 (Pm-3m)", "note": "A hydrogen-like model gives it in each method. The host is probably unstable at 0 K.", "r²SCAN": 0.0, "HSE06": 0.0, "DD-RSH-CAM": 0.0}, {"member": "GaN (P6_3mc)", "note": "A hydrogen-like model gives it in each method.", "r²SCAN": 0.03, "HSE06": 0.03, "DD-RSH-CAM": 0.03}, {"member": "Zn4SeS3 (P-43m)", "note": "A hydrogen-like model gives it in each method.", "r²SCAN": 0.03, "HSE06": 0.03, "DD-RSH-CAM": 0.03}, {"member": "Mg3CdTe4 (P-43m)", "note": "None is counted, though there may be one, in each method. At a charge of −1 it has taken one Cd's site in r²SCAN+rVV10, so the atom without a site is the host's."}, {"member": "MgZnSe2 (P-4m2)", "note": "A hydrogen-like model gives it in each method.", "r²SCAN+rVV10": 0.04, "HSE06": 0.04, "DD-RSH-CAM": 0.04}, {"member": "GeO2 (P4_2/mnm)", "note": "A hydrogen-like model gives it in each method.", "r²SCAN": 0.02, "HSE06": 0.02, "DD-RSH-CAM": 0.02}, {"member": "TiO2 (I4_1/amd)", "note": "A hydrogen-like model gives it in each method.", "r²SCAN": 0.0, "HSE06": 0.0, "DD-RSH-CAM": 0.0}, {"member": "SiC (P6_3mc)", "note": "A hydrogen-like model gives it in each method.", "r²SCAN": 0.05, "HSE06": 0.05, "DD-RSH-CAM": 0.05}, {"member": "MgZnO2 (Pmc2_1)", "note": "A hydrogen-like model gives it in each method.", "r²SCAN": 0.08, "HSE06": 0.08, "DD-RSH-CAM": 0.08}, {"member": "ZnS (F-43m)", "note": "A hydrogen-like model gives it in each method.", "r²SCAN": 0.04, "HSE06": 0.04, "DD-RSH-CAM": 0.04}, {"member": "BaTiO3 (R3m)", "note": "It isn't settled in r²SCAN. It has no larger supercell.", "HSE06": 0.48, "DD-RSH-CAM": 1.18}, {"member": "SrBi2Ta2O9 (Cmc2_1)", "note": "A hydrogen-like model gives it in each method.", "r²SCAN": 0.0, "HSE06": 0.0, "DD-RSH-CAM": 0.0}, {"member": "Pb2ZrTiO6 (R3m)", "note": "None is counted, though there may be one, in r²SCAN. It isn't settled in HSE06 and DD-RSH-CAM."}, {"member": "YAl3N4 (Cm)", "note": "A hydrogen-like model gives it in each method. It was also given starting structures that our other runs suggested, which other members may have lacked.", "r²SCAN": 0.04, "HSE06": 0.04, "DD-RSH-CAM": 0.04}, {"member": "Ga2O3 (C2/m)", "note": "A hydrogen-like model gives it in each method.", "r²SCAN": 0.03, "HSE06": 0.03, "DD-RSH-CAM": 0.03}, {"member": "Nb2O5 (C2/c)", "note": "It rests on a trapped carrier's orbital in r²SCAN. A spread carrier makes it less sure in HSE06.", "r²SCAN": 0.17, "HSE06": 0.06, "DD-RSH-CAM": 0.37}, {"member": "B4C (Cm)", "note": "None is counted, though there may be one, in each method."}, {"member": "PbZrO3 (Pbam)", "note": "None is counted, though there may be one, in each method. The host is probably unstable at 0 K."}, {"member": "TeO2 (P4_12_12)", "note": "None is counted, though there may be one, in each method."}, {"member": "Ga2O3 (R-3c)", "note": "A hydrogen-like model gives it in each method.", "r²SCAN": 0.02, "HSE06": 0.02, "DD-RSH-CAM": 0.02}, {"member": "Ta2O5 (C2/c)", "note": "A hydrogen-like model gives it in r²SCAN. A spread carrier makes it less sure in HSE06. It isn't settled in DD-RSH-CAM.", "r²SCAN": 0.03, "HSE06": 0.1}, {"member": "InAl7N8 (Cm)", "note": "A hydrogen-like model gives it in each method.", "r²SCAN": 0.05, "HSE06": 0.05, "DD-RSH-CAM": 0.05}, {"member": "La2O3 (Ia-3)", "note": "A spread carrier makes it less sure in HSE06 and DD-RSH-CAM. It isn't settled in r²SCAN.", "HSE06": 0.52, "DD-RSH-CAM": 0.89}, {"member": "HfZrO4 (Cmmm)", "note": "It rests on a trapped carrier's orbital in r²SCAN. It isn't settled in HSE06.", "r²SCAN": 0.54, "DD-RSH-CAM": 0.58}, {"member": "GeO2 (P3_121)", "note": "A hydrogen-like model gives it in HSE06. It isn't settled in r²SCAN.", "HSE06": 0.16, "DD-RSH-CAM": 0.28}, {"member": "La2O3 (P-3m1)", "note": "A spread carrier makes it less sure in HSE06 and DD-RSH-CAM. It isn't settled in r²SCAN.", "HSE06": 0.44, "DD-RSH-CAM": 0.75}, {"member": "HfZrO4 (P-1)", "note": "It rests on a trapped carrier's orbital in r²SCAN.", "r²SCAN": 0.5, "HSE06": 0.29, "DD-RSH-CAM": 0.63}, {"member": "Al7BN8 (Cm)", "r²SCAN": 1.21, "HSE06": 1.17, "DD-RSH-CAM": 1.4}, {"member": "C (Fd-3m)", "r²SCAN": 0.71, "HSE06": 0.56, "DD-RSH-CAM": 0.63}, {"member": "ZrO2 (Pca2_1)", "note": "It rests on a trapped carrier's orbital in r²SCAN.", "r²SCAN": 0.71, "HSE06": 0.55, "DD-RSH-CAM": 0.85}, {"member": "Sc2O3 (Ia-3)", "note": "None is counted, though there may be one, in r²SCAN.", "HSE06": 0.27, "DD-RSH-CAM": 0.84}, {"member": "Dy2O3 (Ia-3)", "note": "It isn't settled in r²SCAN.", "HSE06": 0.47, "DD-RSH-CAM": 0.8}, {"member": "GaAl7N8 (Cm)", "note": "A hydrogen-like model gives it in r²SCAN and HSE06. It isn't settled in DD-RSH-CAM.", "r²SCAN": 0.06, "HSE06": 0.06}, {"member": "HfZrO4 (P2_1)", "note": "It rests on a trapped carrier's orbital in r²SCAN.", "r²SCAN": 0.86, "HSE06": 0.63, "DD-RSH-CAM": 0.96}, {"member": "HfO2 (P2_1/c)", "note": "It isn't settled in r²SCAN.", "HSE06": 0.28, "DD-RSH-CAM": 0.61}, {"member": "ZrO2 (P4_2/nmc)", "note": "It rests on a trapped carrier's orbital in r²SCAN.", "r²SCAN": 0.26, "HSE06": 0.03, "DD-RSH-CAM": 0.38}, {"member": "ScAl7N8 (Cm)", "note": "It isn't settled in r²SCAN.", "HSE06": 0.23, "DD-RSH-CAM": 0.32}, {"member": "BN (P6_3/mmc)", "note": "It isn't settled in r²SCAN+rVV10.", "HSE06": 0.29, "DD-RSH-CAM": 0.69}, {"member": "AlN (P6_3mc)", "note": "A hydrogen-like model gives it in HSE06 and DD-RSH-CAM. It isn't settled in r²SCAN.", "HSE06": 0.06, "DD-RSH-CAM": 0.06}, {"member": "Si2CN4 (Aea2)", "note": "None is counted, though there may be one, in each method."}, {"member": "HfO2 (Pca2_1)", "note": "None is counted, though there may be one, in each method."}, {"member": "BN (F-43m)", "note": "A hydrogen-like model gives it in each method.", "r²SCAN": 0.11, "HSE06": 0.11, "DD-RSH-CAM": 0.11}, {"member": "Y3Al5O12 (Ia-3d)", "note": "It isn't settled in r²SCAN.", "HSE06": 0.25, "DD-RSH-CAM": 0.76}, {"member": "ZrSiO4 (I4_1/amd)", "note": "It rests on a trapped carrier's orbital in r²SCAN.", "r²SCAN": 1.16, "HSE06": 0.68, "DD-RSH-CAM": 1.33}, {"member": "HfO2 (P4_2/nmc)", "note": "None is counted, though there may be one, in each method."}, {"member": "Si3N4 (P31c)", "note": "None is counted, though there may be one, in each method. It was also given starting structures that our other runs suggested, which other members may have lacked. At a charge of −3, −4 and −5 it has taken one Si's site in r²SCAN, so the atom without a site is the host's."}, {"member": "YOF (R-3m)", "note": "None is counted, though there may be one, in each method."}, {"member": "Si2ON2 (Cmc2_1)", "note": "None is counted, though there may be one, in HSE06 and DD-RSH-CAM. It isn't settled in r²SCAN."}, {"member": "MgO (Fm-3m)", "note": "A hydrogen-like model gives it in each method.", "r²SCAN": 0.05, "HSE06": 0.05, "DD-RSH-CAM": 0.05}, {"member": "MgAl2O4 (Fd-3m)", "note": "A hydrogen-like model gives it in each method.", "r²SCAN": 0.08, "HSE06": 0.08, "DD-RSH-CAM": 0.08}, {"member": "Al2O3 (R-3c)", "note": "A hydrogen-like model gives it in each method.", "r²SCAN": 0.05, "HSE06": 0.05, "DD-RSH-CAM": 0.05}, {"member": "BeO (P6_3mc)", "note": "It isn't settled in r²SCAN.", "HSE06": 1.04, "DD-RSH-CAM": 1.63}], "agreement": {"margin": 0.05, "all methods": {"on_each_member's_sign": {"agree": 34, "disagree": 0, "too_close_to_tell": 75}, "on_each_pair's_order": {"agree": 2462, "disagree": 65, "too_close_to_tell": 3219}}, "DD-RSH-CAM against HSE06": {"on_each_member's_sign": {"agree": 35, "disagree": 0, "too_close_to_tell": 71}, "on_each_pair's_order": {"agree": 2514, "disagree": 50, "too_close_to_tell": 3001}, "mean_difference": 0.0788, "mean_absolute_difference_as_percent_of_the_mean_size": 72.7, "mean_absolute_difference_in_changes_between_members_as_percent_of_their_mean_size": 84.2}, "r²SCAN against HSE06": {"on_each_member's_sign": {"agree": 16, "disagree": 0, "too_close_to_tell": 46}, "on_each_pair's_order": {"agree": 585, "disagree": 13, "too_close_to_tell": 1293}, "mean_difference": 0.0185, "mean_absolute_difference_as_percent_of_the_mean_size": 33.6, "mean_absolute_difference_in_changes_between_members_as_percent_of_their_mean_size": 43.7}, "r²SCAN+rVV10 against HSE06": {"on_each_member's_sign": {"agree": 4, "disagree": 0, "too_close_to_tell": 29}, "on_each_pair's_order": {"agree": 88, "disagree": 1, "too_close_to_tell": 439}, "mean_difference": -0.00576, "mean_absolute_difference_as_percent_of_the_mean_size": null, "mean_absolute_difference_in_changes_between_members_as_percent_of_their_mean_size": null}}}, {"quantity": "formation energy from the elements at 0 K, with the Fermi level in mid-gap, in eV", "methods_and_checks": ["The guest comes from its element at 0 K, and any atom that it replaces returns to its own, so no compound limits their chemical potentials. The Fermi level is in the middle of HSE06's gap, and each method has its own lowest charge there. The elements have r²SCAN's structures and magnetic orders in each method, but for weak moments and moves worth under 0.05 eV, and any change that r²SCAN found in a larger supercell is added in each. Unless it's noted otherwise, the r²SCAN and rev-vdW-DF2 values are VASP's, shifted by our DFT code's difference from it on single points in r²SCAN. The HSE06 value comes from the same code and supercells as its levels, with no dispersion forces. The rev-vdW-DF2 value comes from single points in VASP on r²SCAN's structures and spins, at each charge within 0.5 eV of the lowest in r²SCAN. HSE06's and rev-vdW-DF2's formation energies haven't been checked against measurements."], "members": [{"member": "SnO (P4/nmm)", "r²SCAN+rVV10": 0.01, "HSE06": 0.11, "rev-vdW-DF2": 0.07}, {"member": "InN (P6_3mc)", "r²SCAN": -1.34, "HSE06": -1.28, "rev-vdW-DF2": -1.29}, {"member": "InSb (F-43m)", "r²SCAN+rVV10": -0.96, "HSE06": -0.85, "rev-vdW-DF2": -0.87}, {"member": "InAs (F-43m)", "r²SCAN+rVV10": -1.21, "HSE06": -1.16, "rev-vdW-DF2": -1.11}, {"member": "MoSi2 (P6_222)", "r²SCAN": 4.3, "HSE06": 4.33, "rev-vdW-DF2": 4.32}, {"member": "Sb2Te3 (R-3m)", "r²SCAN+rVV10": -1.11, "HSE06": -1.08, "rev-vdW-DF2": -0.98}, {"member": "RuSi (P2_13)", "r²SCAN": 2.58, "HSE06": 2.68, "rev-vdW-DF2": 2.63}, {"member": "Te (P3_121)", "r²SCAN+rVV10": -1.04, "HSE06": -0.96, "rev-vdW-DF2": -0.99}, {"member": "Ge (Fd-3m)", "r²SCAN": 0.02, "HSE06": 0.03, "rev-vdW-DF2": 0.03}, {"member": "BiSbTe3 (P2/m)", "r²SCAN+rVV10": -1.28, "HSE06": -1.26, "rev-vdW-DF2": -1.15}, {"member": "GeTe (R3m)", "r²SCAN+rVV10": -0.44, "HSE06": -0.38, "rev-vdW-DF2": -0.36}, {"member": "GaSb (F-43m)", "r²SCAN+rVV10": -0.41, "HSE06": -0.31, "rev-vdW-DF2": -0.34}, {"member": "As2Te3 (C2/m)", "r²SCAN+rVV10": -1.23, "HSE06": -1.22, "rev-vdW-DF2": -1.14}, {"member": "Bi3SbTe6 (R-3m)", "r²SCAN+rVV10": -1.35, "HSE06": -1.35, "rev-vdW-DF2": -1.22}, {"member": "GeSi3 (P-4m2)", "r²SCAN": -0.1, "HSE06": -0.09, "rev-vdW-DF2": -0.07}, {"member": "PbSe (Fm-3m)", "r²SCAN+rVV10": -0.91, "HSE06": -0.89, "rev-vdW-DF2": -0.82}, {"member": "PbS (Fm-3m)", "r²SCAN+rVV10": -0.83, "HSE06": -0.8, "rev-vdW-DF2": -0.72}, {"member": "Bi2Se3 (R-3m)", "r²SCAN+rVV10": -1.89, "HSE06": -1.86, "rev-vdW-DF2": -1.76}, {"member": "Bi2Te3 (R-3m)", "r²SCAN+rVV10": -1.41, "HSE06": -1.39, "rev-vdW-DF2": -1.29}, {"member": "NbO2 (I4_1/a)", "note": "The host is probably unstable at 0 K.", "r²SCAN": -1.15, "HSE06": -1.07, "rev-vdW-DF2": -1.27}, {"member": "In3AlAs4 (P-43m)", "r²SCAN+rVV10": -1.01, "HSE06": -0.96, "rev-vdW-DF2": -0.9}, {"member": "GaAlSb2 (P-4m2)", "r²SCAN+rVV10": -0.47, "HSE06": -0.37, "rev-vdW-DF2": -0.4}, {"member": "As2Se3 (C2/m)", "note": "It was also given starting structures that our other runs suggested, which other members may have lacked. At a charge of −3 it has taken one As's site in r²SCAN+rVV10, so the atom without a site is the host's.", "r²SCAN+rVV10": -1.65, "HSE06": -1.62, "rev-vdW-DF2": -1.6}, {"member": "GeSi (F-43m)", "r²SCAN": 0.08, "HSE06": 0.11, "rev-vdW-DF2": 0.12}, {"member": "Si (Fd-3m)", "r²SCAN": -0.05, "HSE06": -0.01, "rev-vdW-DF2": 0.01}, {"member": "Cu2O (Pn-3m)", "note": "It was also given starting structures that our other runs suggested, which other members may have lacked.", "r²SCAN": -0.46, "HSE06": 0.08, "rev-vdW-DF2": -0.51}, {"member": "In4AsP3 (P-43m)", "r²SCAN+rVV10": -1.0, "HSE06": -0.95, "rev-vdW-DF2": -0.89}, {"member": "InSe (R3m)", "r²SCAN+rVV10": -1.4, "HSE06": -1.29, "rev-vdW-DF2": -1.3}, {"member": "MoTe2 (P6_3/mmc)", "r²SCAN+rVV10": -0.69, "HSE06": -0.55, "rev-vdW-DF2": -0.57}, {"member": "GaAs (F-43m)", "r²SCAN": -0.36, "HSE06": -0.36, "rev-vdW-DF2": -0.3}, {"member": "MoSe2 (P6_3/mmc)", "r²SCAN+rVV10": -0.88, "HSE06": -0.73, "rev-vdW-DF2": -0.76}, {"member": "MoS2 (P6_3/mmc)", "r²SCAN+rVV10": -1.18, "HSE06": -1.06, "rev-vdW-DF2": -1.03}, {"member": "MoS2 (R3m)", "r²SCAN+rVV10": -1.26, "HSE06": -1.16, "rev-vdW-DF2": -1.1}, {"member": "GeSe (Pnma)", "r²SCAN+rVV10": -0.74, "HSE06": -0.75, "rev-vdW-DF2": -0.67}, {"member": "Al2SbAs (P-4m2)", "r²SCAN+rVV10": -0.63, "HSE06": -0.54, "rev-vdW-DF2": -0.56}, {"member": "InP (F-43m)", "r²SCAN+rVV10": -0.93, "HSE06": -0.88, "rev-vdW-DF2": -0.81}, {"member": "Ga7AlAs8 (F-43m)", "r²SCAN": -0.42, "HSE06": -0.42, "rev-vdW-DF2": -0.36}, {"member": "CdSe (P6_3mc)", "r²SCAN+rVV10": -1.54, "HSE06": -1.45, "rev-vdW-DF2": -1.49}, {"member": "Ge4Se3S (P-1)", "note": "It was also given starting structures that our other runs suggested, which other members may have lacked. At a charge of −1 it has taken one Ge's site in r²SCAN+rVV10, so the atom without a site is the host's.", "r²SCAN+rVV10": -0.79, "HSE06": -0.79, "rev-vdW-DF2": -0.73}, {"member": "Sb2Se3 (Pnma)", "r²SCAN+rVV10": -1.58, "rev-vdW-DF2": -1.48}, {"member": "WSe2 (P6_3/mmc)", "r²SCAN+rVV10": -0.61, "HSE06": -0.46, "rev-vdW-DF2": -0.51}, {"member": "WS2 (P6_3/mmc)", "r²SCAN+rVV10": -0.86, "HSE06": -0.68, "rev-vdW-DF2": -0.75}, {"member": "Al4Sb3As (P-43m)", "r²SCAN+rVV10": -0.69, "HSE06": -0.59, "rev-vdW-DF2": -0.61}, {"member": "CdTe (F-43m)", "r²SCAN+rVV10": -1.21, "HSE06": -1.12, "rev-vdW-DF2": -1.11}, {"member": "Ge4SeS3 (P-1)", "note": "It was also given starting structures that our other runs suggested, which other members may have lacked. At a charge of −1 it has taken one Ge's site in r²SCAN+rVV10, so the atom without a site is the host's.", "r²SCAN+rVV10": -0.8, "HSE06": -0.78, "rev-vdW-DF2": -0.7}, {"member": "ZnO (P6_3mc)", "r²SCAN": -1.68, "HSE06": -1.56, "rev-vdW-DF2": -1.65}, {"member": "Ga3AlAs4 (P-43m)", "r²SCAN": -0.4, "HSE06": -0.39, "rev-vdW-DF2": -0.34}, {"member": "HfS2 (P-3m1)", "r²SCAN+rVV10": -2.38, "HSE06": -2.31, "rev-vdW-DF2": -2.26}, {"member": "BAs (F-43m)", "r²SCAN": 1.0, "HSE06": 1.0, "rev-vdW-DF2": 1.05}, {"member": "Al8SbAs7 (F-43m)", "r²SCAN": -0.58, "HSE06": -0.52, "rev-vdW-DF2": -0.5}, {"member": "BP (F-43m)", "r²SCAN": 1.17, "HSE06": 1.19, "rev-vdW-DF2": 1.26}, {"member": "AlSb (F-43m)", "r²SCAN+rVV10": -0.34, "HSE06": -0.22, "rev-vdW-DF2": -0.25}, {"member": "GaAlAs2 (P-4m2)", "r²SCAN": -0.42, "HSE06": -0.4, "rev-vdW-DF2": -0.34}, {"member": "Sb2S3 (Pnma)", "r²SCAN+rVV10": -1.81, "HSE06": -1.73, "rev-vdW-DF2": -1.71}, {"member": "As2Se3 (P2_1/c)", "note": "It was also given starting structures that our other runs suggested, which other members may have lacked. At a charge of −3 it has taken one As's site in r²SCAN+rVV10, so the atom without a site is the host's.", "r²SCAN+rVV10": -1.68, "HSE06": -1.61, "rev-vdW-DF2": -1.69}, {"member": "CdS (F-43m)", "r²SCAN": -1.82, "HSE06": -1.76, "rev-vdW-DF2": -1.73}, {"member": "Ta3N5 (Cmcm)", "r²SCAN": -2.05, "HSE06": -2.05, "rev-vdW-DF2": -2.03}, {"member": "CdS (P6_3mc)", "r²SCAN+rVV10": -1.56, "HSE06": -1.45, "rev-vdW-DF2": -1.48}, {"member": "In2O3 (Ia-3)", "r²SCAN": -2.46, "HSE06": -2.41, "rev-vdW-DF2": -2.38}, {"member": "SiC (F-43m)", "r²SCAN": 0.69, "HSE06": 0.72, "rev-vdW-DF2": 0.79}, {"member": "SnO2 (P4_2/mnm)", "r²SCAN": -2.99, "HSE06": -2.92, "rev-vdW-DF2": -2.91}, {"member": "ZnInGaO4 (R3m)", "r²SCAN": -2.14, "HSE06": -2.04, "rev-vdW-DF2": -2.1}, {"member": "GeSe2 (I-42d)", "r²SCAN+rVV10": -1.77, "HSE06": -1.7, "rev-vdW-DF2": -1.73}, {"member": "AlAs (F-43m)", "r²SCAN": -0.5, "HSE06": -0.47, "rev-vdW-DF2": -0.43}, {"member": "GaP (F-43m)", "r²SCAN": -0.08, "HSE06": -0.07, "rev-vdW-DF2": 0.0}, {"member": "ZnTe (F-43m)", "note": "At a charge of −1 it has taken one Zn's site in r²SCAN+rVV10, so the atom without a site is the host's.", "r²SCAN+rVV10": -0.49, "HSE06": -0.39, "rev-vdW-DF2": -0.43}, {"member": "InAl3As4 (P-43m)", "r²SCAN": -0.46, "HSE06": -0.43, "rev-vdW-DF2": -0.4}, {"member": "ZnSe (F-43m)", "r²SCAN": -0.96, "HSE06": -0.93, "rev-vdW-DF2": -0.9}, {"member": "Ga3AlP4 (P-43m)", "r²SCAN": -0.29, "HSE06": -0.27, "rev-vdW-DF2": -0.21}, {"member": "InAlP2 (P-4m2)", "r²SCAN": -0.54, "HSE06": -0.52, "rev-vdW-DF2": -0.43}, {"member": "AlP (F-43m)", "r²SCAN": -0.65, "HSE06": -0.61, "rev-vdW-DF2": -0.55}, {"member": "GaAl3P4 (P-43m)", "r²SCAN": -0.53, "HSE06": -0.5, "rev-vdW-DF2": -0.44}, {"member": "MgZn7Se8 (F-43m)", "r²SCAN": -1.17, "HSE06": -1.14, "rev-vdW-DF2": -1.1}, {"member": "InAl3P4 (P-43m)", "r²SCAN": -0.56, "HSE06": -0.52, "rev-vdW-DF2": -0.48}, {"member": "PbTiO3 (P4mm)", "r²SCAN": -1.2, "HSE06": -1.18, "rev-vdW-DF2": -1.11}, {"member": "WO3 (P2_1/c)", "r²SCAN": -3.82, "HSE06": -3.6, "rev-vdW-DF2": -3.84}, {"member": "TiO2 (P4_2/mnm)", "r²SCAN": -2.61, "HSE06": -2.7, "rev-vdW-DF2": -2.48}, {"member": "BaTiO3 (P4mm)", "note": "The host is probably unstable at 0 K.", "r²SCAN": -1.01, "HSE06": -1.05, "rev-vdW-DF2": -0.85}, {"member": "CeO2 (Fm-3m)", "r²SCAN": -1.33, "HSE06": -1.4, "rev-vdW-DF2": -1.24}, {"member": "SrTiO3 (Pm-3m)", "note": "The host is probably unstable at 0 K.", "r²SCAN": -0.7, "HSE06": -0.76, "rev-vdW-DF2": -0.58}, {"member": "GaN (P6_3mc)", "r²SCAN": 0.25, "HSE06": 0.29, "rev-vdW-DF2": 0.3}, {"member": "Zn4SeS3 (P-43m)", "r²SCAN": -0.86, "HSE06": -0.82, "rev-vdW-DF2": -0.79}, {"member": "Mg3CdTe4 (P-43m)", "note": "At a charge of −1 it has taken one Cd's site in r²SCAN+rVV10, so the atom without a site is the host's.", "r²SCAN+rVV10": -1.05, "HSE06": -0.96, "rev-vdW-DF2": -0.95}, {"member": "MgZnSe2 (P-4m2)", "r²SCAN+rVV10": -1.25, "HSE06": -1.2, "rev-vdW-DF2": -1.15}, {"member": "GeO2 (P4_2/mnm)", "r²SCAN": -1.8, "HSE06": -1.77, "rev-vdW-DF2": -1.78}, {"member": "TiO2 (I4_1/amd)", "r²SCAN": -3.43, "HSE06": -3.51, "rev-vdW-DF2": -3.26}, {"member": "SiC (P6_3mc)", "r²SCAN": 1.21, "HSE06": 1.23, "rev-vdW-DF2": 1.31}, {"member": "MgZnO2 (Pmc2_1)", "r²SCAN": -1.41, "HSE06": -1.3, "rev-vdW-DF2": -1.39}, {"member": "ZnS (F-43m)", "r²SCAN": -0.8, "HSE06": -0.76, "rev-vdW-DF2": -0.72}, {"member": "BaTiO3 (R3m)", "note": "It has no larger supercell.", "r²SCAN": -0.57, "HSE06": -0.53, "rev-vdW-DF2": -0.44}, {"member": "SrBi2Ta2O9 (Cmc2_1)", "r²SCAN": -2.03, "HSE06": -2.0, "rev-vdW-DF2": -1.88}, {"member": "Pb2ZrTiO6 (R3m)", "r²SCAN": -1.37, "HSE06": -1.36, "rev-vdW-DF2": -1.24}, {"member": "YAl3N4 (Cm)", "note": "It was also given starting structures that our other runs suggested, which other members may have lacked.", "r²SCAN": -0.94, "HSE06": -1.01, "rev-vdW-DF2": -0.41}, {"member": "Ga2O3 (C2/m)", "r²SCAN": -1.78, "HSE06": -1.73, "rev-vdW-DF2": -1.72}, {"member": "Nb2O5 (C2/c)", "r²SCAN": -3.63, "HSE06": -3.58, "rev-vdW-DF2": -3.47}, {"member": "B4C (Cm)", "r²SCAN": 0.73, "HSE06": 0.76, "rev-vdW-DF2": 0.81}, {"member": "PbZrO3 (Pbam)", "note": "The host is probably unstable at 0 K.", "r²SCAN": -1.45, "HSE06": -1.46, "rev-vdW-DF2": -1.26}, {"member": "TeO2 (P4_12_12)", "r²SCAN": -2.09, "HSE06": -1.92, "rev-vdW-DF2": -2.04}, {"member": "Ga2O3 (R-3c)", "r²SCAN": -1.87, "HSE06": -1.8, "rev-vdW-DF2": -1.78}, {"member": "Ta2O5 (C2/c)", "r²SCAN": -3.28, "HSE06": -3.26, "rev-vdW-DF2": -3.18}, {"member": "InAl7N8 (Cm)", "r²SCAN": 0.47, "HSE06": 0.49, "rev-vdW-DF2": 0.55}, {"member": "La2O3 (Ia-3)", "r²SCAN": -1.17, "HSE06": -1.15, "rev-vdW-DF2": -1.05}, {"member": "ZrO2 (P2_1/c)", "r²SCAN": -1.26, "rev-vdW-DF2": -1.17}, {"member": "HfZrO4 (Cmmm)", "r²SCAN": -1.79, "rev-vdW-DF2": -1.69}, {"member": "GeO2 (P3_121)", "r²SCAN": -3.31, "HSE06": -3.18, "rev-vdW-DF2": -3.33}, {"member": "La2O3 (P-3m1)", "r²SCAN": -0.08, "HSE06": 0.0, "rev-vdW-DF2": -0.05}, {"member": "HfZrO4 (P-1)", "r²SCAN": -1.17, "HSE06": -1.12, "rev-vdW-DF2": -1.11}, {"member": "Al7BN8 (Cm)", "r²SCAN": 0.59, "HSE06": 0.6, "rev-vdW-DF2": 0.76}, {"member": "C (Fd-3m)", "note": "The shift of VASP's values is 0.21 eV downwards.", "r²SCAN": 6.5, "HSE06": 6.53, "rev-vdW-DF2": 6.59}, {"member": "LaAlO3 (R-3c)", "r²SCAN": 1.35, "HSE06": 1.42, "rev-vdW-DF2": 1.45}, {"member": "ZrO2 (Pca2_1)", "r²SCAN": -0.68, "HSE06": -0.7, "rev-vdW-DF2": -0.58}, {"member": "Sc2O3 (Ia-3)", "r²SCAN": -0.73, "HSE06": -0.77, "rev-vdW-DF2": -0.62}, {"member": "Dy2O3 (Ia-3)", "r²SCAN": -1.03, "rev-vdW-DF2": -0.96}, {"member": "GaAl7N8 (Cm)", "r²SCAN": 1.13, "HSE06": 1.14, "rev-vdW-DF2": 1.18}, {"member": "HfZrO4 (P2_1)", "r²SCAN": -0.56, "HSE06": -0.55, "rev-vdW-DF2": -0.45}, {"member": "HfO2 (P2_1/c)", "r²SCAN": -0.93, "HSE06": -0.9, "rev-vdW-DF2": -0.91}, {"member": "ZrO2 (P4_2/nmc)", "r²SCAN": -0.92, "HSE06": -0.94, "rev-vdW-DF2": -0.82}, {"member": "ScAl7N8 (Cm)", "r²SCAN": 0.59, "HSE06": 0.58, "rev-vdW-DF2": 0.66}, {"member": "Y2O3 (Ia-3)", "r²SCAN": -0.92, "rev-vdW-DF2": -0.83}, {"member": "BN (P6_3/mmc)", "r²SCAN+rVV10": -0.07, "HSE06": 0.06, "rev-vdW-DF2": 0.01}, {"member": "AlN (P6_3mc)", "r²SCAN": 1.33, "HSE06": 1.33, "rev-vdW-DF2": 1.37}, {"member": "Si2CN4 (Aea2)", "r²SCAN": -0.93, "HSE06": -0.81, "rev-vdW-DF2": -0.95}, {"member": "HfO2 (Pca2_1)", "r²SCAN": -0.25, "HSE06": -0.27, "rev-vdW-DF2": -0.16}, {"member": "Si3N4 (P6_3/m)", "r²SCAN": -0.12, "HSE06": 0.01, "rev-vdW-DF2": -0.11}, {"member": "BN (F-43m)", "note": "The shift of VASP's values is 0.21 eV downwards.", "r²SCAN": 4.47, "HSE06": 4.53, "rev-vdW-DF2": 4.59}, {"member": "Y3Al5O12 (Ia-3d)", "r²SCAN": -0.03, "HSE06": 0.01, "rev-vdW-DF2": 0.04}, {"member": "ZrSiO4 (I4_1/amd)", "r²SCAN": -1.35, "HSE06": -1.34, "rev-vdW-DF2": -1.24}, {"member": "HfO2 (P4_2/nmc)", "r²SCAN": -0.51, "HSE06": -0.52, "rev-vdW-DF2": -0.45}, {"member": "Si3N4 (P31c)", "note": "It was also given starting structures that our other runs suggested, which other members may have lacked. At a charge of −3, −4 and −5 it has taken one Si's site in r²SCAN, so the atom without a site is the host's.", "r²SCAN": -0.51, "HSE06": -0.37, "rev-vdW-DF2": -0.53}, {"member": "YOF (R-3m)", "r²SCAN": -0.5, "HSE06": -0.45, "rev-vdW-DF2": -0.44}, {"member": "Si2ON2 (Cmc2_1)", "r²SCAN": -0.76, "HSE06": -0.6, "rev-vdW-DF2": -0.85}, {"member": "MgO (Fm-3m)", "r²SCAN": 1.95, "HSE06": 1.96, "rev-vdW-DF2": 2.06}, {"member": "MgAl2O4 (Fd-3m)", "r²SCAN": 0.36, "HSE06": 0.45, "rev-vdW-DF2": 0.38}, {"member": "SiO2 (P3_221)", "note": "It was also given starting structures that our other runs suggested, which other members may have lacked.", "r²SCAN": -1.86, "rev-vdW-DF2": -1.86}, {"member": "Al2O3 (R-3c)", "r²SCAN": 0.05, "HSE06": 0.12, "rev-vdW-DF2": 0.16}, {"member": "CaF2 (Fm-3m)", "r²SCAN": -1.31, "rev-vdW-DF2": -1.24}, {"member": "MgF2 (P4_2/mnm)", "r²SCAN": -1.99, "HSE06": -1.91, "rev-vdW-DF2": -1.92}, {"member": "BeO (P6_3mc)", "r²SCAN": 2.1, "HSE06": 2.16, "rev-vdW-DF2": 2.23}, {"member": "AlF3 (R-3c)", "r²SCAN": -2.44, "HSE06": -2.25, "rev-vdW-DF2": -2.49}], "agreement": {"margin": 0.1, "all methods": {"on_each_member's_sign": {"agree": 127, "disagree": 0, "too_close_to_tell": 12}, "on_each_pair's_order": {"agree": 8345, "disagree": 49, "too_close_to_tell": 844}}, "HSE06 against rev-vdW-DF2": {"on_each_member's_sign": {"agree": 122, "disagree": 0, "too_close_to_tell": 10}, "on_each_pair's_order": {"agree": 7818, "disagree": 49, "too_close_to_tell": 779}, "mean_difference": -0.027, "mean_absolute_difference_as_percent_of_the_mean_size": 6.7, "mean_absolute_difference_in_changes_between_members_as_percent_of_their_mean_size": 7.7}, "r²SCAN against rev-vdW-DF2": {"on_each_member's_sign": {"agree": 87, "disagree": 0, "too_close_to_tell": 8}, "on_each_pair's_order": {"agree": 4146, "disagree": 7, "too_close_to_tell": 312}, "mean_difference": -0.0736, "mean_absolute_difference_as_percent_of_the_mean_size": 6.5, "mean_absolute_difference_in_changes_between_members_as_percent_of_their_mean_size": 4.0}, "r²SCAN+rVV10 against rev-vdW-DF2": {"on_each_member's_sign": {"agree": 42, "disagree": 0, "too_close_to_tell": 2}, "on_each_pair's_order": {"agree": 833, "disagree": 0, "too_close_to_tell": 113}, "mean_difference": -0.093, "mean_absolute_difference_as_percent_of_the_mean_size": 9.7, "mean_absolute_difference_in_changes_between_members_as_percent_of_their_mean_size": 6.2}}}]}